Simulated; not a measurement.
{"formula": "GeO2", "space_group": "P3_121", "property": "relaxed structure and ground state", "method": {"name": "HSEsol", "program": "dft", "in_general": "The crystal is relaxed with density functional theory in a plane-wave PAW code, using HSEsol, a hybrid of PBEsol with a quarter of exact exchange at short range, with spin. DFT starts from a learned potential's guess (PET-MAD or PET-OMat) where that lies near the starting structure, and from the starting structure too where the guess goes far. A few collinear magnetic orders are tried wherever a moment survives, and the relaxation keeps the starting symmetry unless such an order lowers it. All this is at 0 K, for perfectly ordered crystals, without zero-point energy, spin–orbit coupling, a Hubbard U or long-range dispersion forces. Here r²SCAN relaxes each crystal first and searches its magnetic orders. HSEsol then relaxes it again on a coarser k-mesh, and its energy is corrected to the usual mesh by the change that r²SCAN shows between the two. In HSE06, where we tested it, that leaves an error of about 2 meV per atom in an insulator, and up to 20 in a metal. Where both functionals give a crystal no moments and a gap of over 0.15 eV, and r²SCAN shows that the coarser mesh displaces its structure, that is corrected in the same way.", "caveats": ["HSEsol keeps HSE06's screening length, which HSE06's authors chose partly by its agreement with 13 solids' measured band gaps, and this crystal may have been among them."]}, "structure": {"cell": {"a": 4.997, "c": 5.641}, "sites": [["Ge", "3a", 0.4532, 0, "1/3"], ["O", "6c", 0.0992, 0.7001, 0.4252]], "relaxed_in": "HSEsol", "starting_structure": "a measured one from the Crystallography Open Database", "before_relaxation": {"space_group": "P3_121", "cell": {"a": 4.989, "c": 5.653}, "sites": [["Ge", "3a", 0.4512, 0, "1/3"], ["O", "6c", 0.0952, 0.6978, 0.4238]]}}, "values": {"volume_Å3_per_atom": 13.55, "density_g_per_cm3": 4.27, "formation_energy_eV_per_atom": -1.743, "band_gap_eV": 5.56, "least_direct_gap_eV": 5.63, "magnetic_order": "none"}, "measured": ["Measured at 298 K: a = 4.989 Å and c = 5.653 Å (Lignie et al., Journal of Applied Crystallography, 2012; COD 2300365). The relaxed volume is 0.1% larger. In the measured cell, the relaxed fractional coordinates put every atom within 0.02 Å of its measured place."], "notes_on_the_results": {"notes": ["Relaxed GeO₂: space group P3_121, 9 atoms in the primitive cell, 13.55 Å³ per atom, 4.27 g/cm³", "Neighbours: Ge has 4 O (2 at 1.73 and 2 at 1.74 Å) [GeO₄ tetrahedron, angles 107 to 113°]. O has 2 Ge at 1.73 and 1.74 Å (131° apart). The shortest Ge–Ge distance is 3.15 Å.", "Formation energy: −1.743 eV per atom, from Ge (space group Fd-3m) and O₂ molecules.", "Magnetism: no moments.", "r²SCAN had relaxed the crystal to 13.59 Å³ per atom.", "Band gap (HSEsol): 5.56 eV, indirect, from K to Γ. The least direct gap is 5.63 eV, at Γ. On this structure r²SCAN's gap is 4.40 eV, and its least direct gap is 4.47 eV."]}, "run_times": {"this_calculation": ["r²SCAN single point, 4 runs (9 atoms): from 4 s (36 k-points) to 33 s (448 k-points) on 4 vCPUs, summing to 54 s.", "r²SCAN relaxation (9 atoms, 100 k-points, 6 steps): 11 s on 4 vCPUs (Intel Xeon Platinum 8375C).", "HSEsol relaxation (9 atoms, 36 k-points, 5 steps): 72 s on 16 vCPUs (Intel Xeon).", "r²SCAN single point with band energies, 2 runs (9 atoms, 100 k-points): 5 s (bands at 6 k-points) and 8 s (bands at 75 k-points) on 4 vCPUs (AMD EPYC).", "HSEsol single point with band energies (9 atoms, 4×4×4 k-mesh, bands at 2 k-points): 19 s on 16 vCPUs (Intel Xeon).", "Together these used 29 vCPU-minutes."]}}